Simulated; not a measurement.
{"formula": "La2O2S", "space_group": "P6_3/mmc", "property": "phonon spectrum", "method": {"name": "harmonic phonons by finite displacements in r²SCAN", "program": "The DFT code for the forces and phonopy 4.13 for the interpolation, with our own scripts for the force constants and sums", "known_error": "In our tests of r²SCAN on insulators without moments, the highest optical frequency at Γ, without any longitudinal shift, was typically 1.3% from the measured one (91 crystals) and the entropy at 298 K 1.2% (62), with nine in ten within about 6 and 4%, but one soft polar mode was 30% too low."}, "notes": ["The force constants are from frozen waves at 8 distinct wavevectors, on a superlattice that is at least 16 Å across.", "The LO–TO splitting is from Born charges and ε∞ found by perturbation theory with r²SCAN.", "The sums over the modes are given whether or not the crystal survives to each temperature, and leave out anharmonicity and thermal expansion.", "An instability between the calculated wavevectors could be missed, as could a weak one to a uniform strain.", "The Debye temperature is that of a Debye spectrum with the same mean frequency, and can lie far from the usual one, which rests on the sound waves.", "The dispersion's lines are in the reciprocal axes of the conventional cell, and run from Γ up to the wave that doubles the primitive cell. A point with * is interpolated, which is least sure for the lowest branches, and can make a real mode imaginary. At ζ = 0 the longitudinal modes have their shift for that direction.", "The remaining notes are on the crystal's structure and ground state.", "The gap in r²SCAN is typically 20 to 30% too narrow, by our tests."], "values": {"has_imaginary_modes": false, "highest_frequency_cm-1": 517, "optical_frequencies_at_gamma_cm-1": [53, 53, 84, 84, 98, 98, 110, 148, 177, 177, 177, 177, 198, 208, 295, 295, 295, 295, 305, 347, 347, 347, 347, 382, 384, 405, 517], "frequencies_at_zone_boundary_cm-1": {"A": [34, 34, 34, 34, 65, 65, 93, 93, 93, 93, 177, 177, 177, 177, 180, 180, 295, 295, 295, 295, 301, 301, 347, 347, 347, 347, 383, 383, 517, 517], "M": [87, 87, 98, 118, 119, 120, 122, 133, 180, 186, 188, 188, 189, 201, 206, 209, 211, 219, 254, 255, 294, 300, 305, 310, 351, 352, 436, 443, 470, 475], "L": [87, 87, 108, 108, 119, 119, 128, 128, 183, 183, 187, 187, 198, 198, 205, 205, 217, 217, 255, 255, 296, 296, 308, 308, 351, 351, 439, 439, 472, 472]}, "dispersion_cm-1": {"(ζ, 0, 0)": {"ζ = 0": [0, 0, 0, 53, 53, 84, 84, 98, 98, 110, 148, 177, 177, 177, 198, 203, 208, 295, 295, 295, 305, 347, 347, 347, 347, 382, 384, 405, 469, 517], "ζ = 1/4": [60, 65, 71, 95, 98, 102, 109, 119, 147, 157, 166, 182, 183, 183, 199, 201, 207, 211, 275, 276, 300, 308, 339, 350, 350, 351, 428, 447, 464, 484], "ζ = 1/2": [87, 87, 98, 118, 119, 120, 122, 133, 180, 186, 188, 188, 189, 201, 206, 209, 211, 219, 254, 255, 294, 300, 305, 310, 351, 352, 436, 443, 470, 475]}, "(ζ, ζ, 0)": {"ζ = 0": [0, 0, 0, 53, 53, 84, 84, 98, 98, 110, 148, 177, 177, 177, 198, 203, 208, 295, 295, 295, 305, 347, 347, 347, 347, 382, 384, 405, 469, 517], "ζ = 1/3*": [108, 108, 120, 120, 122, 144, 147, 164, 179, 179, 181, 181, 201, 201, 206, 206, 210, 213, 235, 244, 289, 289, 296, 296, 370, 373, 454, 454, 455, 455], "ζ = 1/2": [87, 87, 98, 118, 119, 120, 122, 133, 180, 186, 188, 188, 189, 201, 206, 209, 211, 219, 254, 255, 294, 300, 305, 310, 351, 352, 436, 443, 470, 475]}, "(0, 0, ζ)": {"ζ = 0": [0, 0, 0, 53, 53, 84, 84, 98, 98, 110, 148, 177, 177, 177, 177, 198, 295, 295, 295, 295, 297, 305, 347, 347, 347, 347, 382, 384, 516, 517], "ζ = 1/4*": [17, 17, 33, 47, 47, 87, 87, 93, 97, 97, 161, 177, 177, 177, 177, 193, 295, 295, 295, 295, 299, 304, 347, 347, 347, 347, 382, 383, 516, 517], "ζ = 1/2": [34, 34, 34, 34, 65, 65, 93, 93, 93, 93, 177, 177, 177, 177, 180, 180, 295, 295, 295, 295, 301, 301, 347, 347, 347, 347, 383, 383, 517, 517]}}, "density_of_states": {"bin_width_cm-1": 40, "percent_of_modes": [0, 4, 16, 9, 19, 12, 5, 10, 9, 2, 2, 10, 1]}, "mean_frequency_cm-1": 234, "mean_frequency_by_element_cm-1": {"La": 137, "O": 346, "S": 205}, "debye_temperature_of_the_mean_frequency_K": 449, "widest_gap_cm-1": 0, "zero_point_energy_meV_per_atom": 43.6, "vibrational_free_energy_meV_per_atom": {"50 K": 43, "100 K": 41, "200 K": 27, "298 K": 4, "600 K": -109, "1000 K": -316}, "vibrational_entropy_J_per_K_mol_atoms": {"50 K": 2.0, "100 K": 7.6, "200 K": 18.6, "298 K": 26.9, "600 K": 43.2, "1000 K": 55.7}, "isochoric_heat_capacity_J_per_K_mol_atoms": {"50 K": 4.6, "100 K": 12.0, "200 K": 19.4, "298 K": 22.0, "600 K": 24.1, "1000 K": 24.7}, "isochoric_specific_heat_at_298_K_J_per_g_K": 0.322, "mean_on_site_force_constant_N_per_m": {"La": 184, "O": 120, "S": 84}, "rms_displacement_along_one_axis_at_298_K_Å": {"La": 0.07, "O": 0.086, "S": 0.085}, "rms_displacement_along_one_axis_at_0_K_Å": {"La": 0.032, "O": 0.059, "S": 0.052}, "rms_displacement_by_axis_at_298_K_Å": {"La": {"c": 0.069, "perpendicular to c": 0.071}, "O": {"c": 0.083, "perpendicular to c": 0.087}, "S": {"c": 0.081, "perpendicular to c": 0.087}}}, "structure": {"cell": {"a": 4.04, "c": 14.154}, "sites": [["La", "4f", "1/3", "2/3", 0.1084], ["O", "4f", "1/3", "2/3", 0.5632], ["S", "2b", 0, 0, 0.25]], "relaxed_in": "r²SCAN", "starting_structure": "a calculated one from the Alexandria database"}, "ground_state": {"method": "r²SCAN", "program": "dft", "energy_above_hull_meV_per_atom": 29, "magnetic_order": "none"}, "notes_on_the_results": {"notes": ["The optical frequencies at Γ are without the shift of the longitudinal modes, which takes none above the highest.", "The zone's boundary is listed only where a wave doubles the cell. The softest mode there has 85% of its kinetic energy on La, and moves the atoms mostly perpendicular to c.", "The spectrum has no gap wider than 6 cm⁻¹.", "The remaining notes are on the crystal's structure and ground state.", "The crystal lies 29 meV per atom above another structure of this formula, a measured one (COD 2106402) in space group P-3m1."]}, "run_times": {"this_property": ["r²SCAN single point, 7 runs (10 atoms, 96 k-points): 14 to 55 s each on 4 vCPUs (Intel Xeon), summing to 5.3 min.", "r²SCAN single point, 31 runs: from 15 s (20 atoms, 48 k-points) to 69 s (40 atoms, 24 k-points) on 16 vCPUs, summing to 18 min.", "r²SCAN DFPT permittivity and Born charges with their ground state (10 atoms, 72 k-points, further k-points of its own for the field's response): 46 s on 4 vCPUs (Intel Xeon).", "phonopy, phonon spectrum and thermal properties from given force constants (10 atoms): 2 s on 4 vCPUs (AMD EPYC).", "phonopy, phonon density of states from given force constants (10 atoms): 1 s on 4 vCPUs (AMD EPYC).", "phonopy, phonon dispersion from given force constants (10 atoms): 1 s on 4 vCPUs (AMD EPYC).", "Together these used 5.2 vCPU-hours."]}}